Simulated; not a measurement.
{"formula": "Sr10(PO4)6S", "space_group": "P-3", "property": "Bader charges", "method": {"name": "r²SCAN, with Bader's analysis of the density", "program": "our DFT code", "known_error": "In our tests on over 100 crystals, our DFT code's and VASP's mean charges of an element differed by 0.01 e in the median, and by about 0.3 e at most, in perchlorates, where our DFT code's match a calculation with all the electrons."}, "notes": ["A Bader charge is not an oxidation state: in a salt it's usually smaller, and in an alloy it also counts how the atoms share the space.", "Our own script averages the atoms' charges, and gives any maximum of the density on a bond between two like atoms of a non-metal or metalloid to those atoms.", "The remaining notes are on the crystal's structure and ground state.", "The gap in r²SCAN is typically 20 to 30% too narrow, by our tests."], "values": {"mean_charges_e": {"Sr": 1.67, "P": 3.86, "O": -1.6, "S": -1.5}, "mean_basin_volumes_Å3": {"Sr": 17.1, "P": 2.8, "O": 15.7, "S": 34.4}}, "structure": {"cell": {"a": 9.825, "c": 7.216}, "sites": [["Sr", "2d", "1/3", "2/3", 0.0192], ["Sr", "2d", "1/3", "2/3", 0.5212], ["Sr", "6g", 0.0133, 0.2584, 0.7583], ["P", "6g", 0.0299, 0.3993, 0.2527], ["O", "6g", 0.0661, 0.312, 0.4056], ["O", "6g", 0.0999, 0.3813, 0.0694], ["O", "6g", 0.1135, 0.5778, 0.2936], ["O", "6g", 0.1495, 0.6697, 0.7613], ["S", "1a", 0, 0, 0]], "relaxed_in": "r²SCAN", "starting_structure": "a measured one from the Crystallography Open Database"}, "ground_state": {"method": "r²SCAN", "program": "our DFT code", "energy_above_hull_meV_per_atom": 0, "magnetic_order": "none"}, "run_times": {"this_property": ["Our DFT code, r²SCAN single point with Bader charges (41 atoms, 80 k-points): 29 s on 16 vCPUs (AMD EPYC)."]}}